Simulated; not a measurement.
{"formula": "SrCoSbO5", "space_group": "C2/c", "property": "magnetic ground state among collinear orders", "method": {"name": "r²SCAN+U (U = 2.3 eV on Co)", "program": "dft", "known_error": "On oxides and halides with a U in our tests, it told rightly whether a magnet has a net moment or is an antiferromagnet in 158 of 184, missed measured ordered moments by 0.3 μB on average, and gave an order to 10 of 11 that really have none. Its competing phases and elements may have used one too. Put on one zero, their energies agreed within 0.13 meV per atom in nine of ten, but about one magnetic run in fifty ended in another state."}, "notes": ["The moments are spins alone, and a site's is that within a sphere whose radius is about 0.4 of its atom's shortest bond.", "A label such as O2 counts that element's sites, in the structure's order.", "The values with spin–orbit coupling rest on a further run, with no atom moved and the spins started along c. All the others leave it out.", "In our tests on oxides, the gap in r²SCAN with a U missed measured ones by 0.5 eV on average, and was about as often too wide as too narrow."], "caution": "Some of these results are doubtful; see the notes after them.", "structure": {"cell": {"a": 6.695, "b": 9.399, "c": 7.34, "beta": 111.77}, "sites": [["Sr", "4e", 0, 0.334, 0.25], ["Co", "4e", 0, 0.6823, 0.25], ["Sb", "4a", 0, 0, 0], ["O", "4e", 0, 0.0721, 0.25], ["O", "8f", 0.0955, 0.1951, 0.5988], ["O", "8f", 0.1908, 0.4426, 0.9256]], "relaxed_in": "r²SCAN+U (U = 2.3 eV on Co)", "starting_structure": "a calculated one from the Alexandria database"}, "values": {"magnetic_order": "antiferromagnetic", "kind_of_order_is_decided_in_this_method": true, "net_moment_μB_per_formula_unit": 0.0, "site_moments_μB": {"Co": [2.85, -2.85], "O2": [0.15, -0.15], "O3": [0.18, -0.18]}, "with_spin_orbit": {"sizes_of_spin_moments_μB": {"Co": 2.85, "O": {"from": 0.01, "to": 0.18}}}, "without_it_on_the_same_k_points": {"sizes_of_spin_moments_μB": {"Co": 2.85, "O": {"from": 0.01, "to": 0.18}}}, "list_of_orders": [{"order": "the ground state's order (spins opposed in all of the Co–Co pairs at 4.14 Å and none at 5.02 Å)", "energy_meV_per_magnetic_atom": -18.5}, {"order": "spins opposed in none of the Co–Co pairs at 4.14 Å and all at 5.02 Å", "energy_meV_per_magnetic_atom": -17.1}, {"order": "spins opposed in half of the Co–Co pairs at 4.14 Å and half at 5.02 Å", "energy_meV_per_magnetic_atom": -17.0}, {"order": "spins opposed in none of the Co–Co pairs at 4.14 Å and half at 5.02 Å", "energy_meV_per_magnetic_atom": -10.2}, {"order": "parallel spins", "energy_meV_per_magnetic_atom": 0}]}, "ground_state": {"method": "r²SCAN+U", "program": "dft", "energy_above_hull_meV_per_atom": 57}, "notes_on_the_results": {"notes": ["By their coarse meshes of k-points, the list's energies can be several meV off.", "In a separate calculation of its elastic constants at 0 K, a strain lowered the structure's energy, so it came out mechanically unstable. These values are for it undistorted.", "Spins are opposed in all of the Co–Co pairs at 4.14 Å and in none at 5.02 Å. The spins form alternating (100) layers, 3.1 Å apart.", "This is the lowest state found from 11 collinear starts. The list's distances and energies, per Co, are from rougher runs with fewer k-points, on the structure relaxed from parallel spins. With the full k-points, and relaxed only where that promised a gain, this state lies 18.4 meV per Co below parallel spins. Relaxing this order promised next to no gain, so its structure is the one to which the parallel start relaxed. The list leaves out further states, from −10.1 up.", "The electrons with a U may settle in several states, and this is the lowest that a search found in this cell."]}}